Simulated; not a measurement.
{"defect": "a vacancy of O", "place": "5.4 Å into the amorphous HfO₂ from interface 1, the upper (110) face of GaAs under HfO₂", "stack": "HfO₂ on GaAs(110)", "series": ["the O vacancy in a stack of HfO₂ on GaAs(110), by its depth at interface 1, the upper (110) face of GaAs under HfO₂"], "model": "The clean cell has 217 atoms and is 11.3 × 12.0 Å in the plane. It repeats 16 Å of GaAs and 11 Å of amorphous HfO₂, with no vacuum. The cell is a periodic stack of 16 Å of GaAs(110), at its own r²SCAN lattice in the plane, and 11 Å of amorphous HfO₂, of about 9.7 g/cm³. The channel's two faces have 10 As–Hf, 10 Ga–O, 2 Ga–H and 2 As–H bonds. The film has just enough oxygen to close every shell. The learned potentials NEP89 and PET-MAD melted the film and cooled it over about 160 ps, with restraints that kept the faces' chosen bonds, the layers and a small dipole, and kept it from crystallising. It was chosen from several such quenches for a clean gap and a weak field in the channel, in r²SCAN. r²SCAN made and undid 12 defects in it, to let it settle, and relaxed its atoms and its period. A real interface has many local structures, and this is only one model. Its faces' As was allowed to bond to the film's metal but not to O, which sets a large dipole. One As atom there is threefold. In HSE06 the film's bands, and probably its defects' levels with them, lie 1.1 eV lower against the channel than on a cation-terminated (001) face, and the barrier for electrons is 1.0 eV in place of 2.1.", "method": "Plane-wave PAW DFT in our DFT code, with waves that fade out about a cutoff of 510 eV and end at 561, the one k-point (¼, ¼, ¼) and 0.01 eV of Gaussian smearing. The meta-GGA r²SCAN and the screened hybrid HSE06 each relaxed all the atoms, at a fixed lattice. The learned potential PET-MAD, which knows no charge, relaxed 36 starts near this site and proposed 8 forms. Rough neutral single points, and then the relaxed states' orbitals, suggested which charges could be stable with the Fermi level between about -1.6 and 2.1 eV on HSE06's scale below. No charge past ±4 was tried, nor past ±2 in a cell that differs from the clean one only by an O atom or an added H. r²SCAN relaxed the likeliest forms, and some that were built by rule, with the charge +2, +1 or 0. In each charge that it held, it also relaxed any new form among the lowest two that another learned potential found from those forms and 32 or more distortions. That search had two rounds, whose starts and forms are counted together, repeats included. The second had more and other distortions, and handed up to twice as many forms to r²SCAN. HSE06 relaxed the lowest of them and further starts, with the charge +2, +1 or 0. Each charge's lowest state was then solved again, in every functional, with a free spin and a search for lower electronic states. A charge counts only if it stays at the defect. Its periodic images are removed by this study's own solution of Komsa and Pasquarello's model, with a Gaussian charge and a fitted dipole between layers of calculated permittivity, lined up at the far atoms. As a check, HSE06 relaxed each state again in a cell of twice the area, without that search. A layer's band edges are calculated apart, in the same functional on a k-mesh, and lined up by the potential at its inner atoms. They are the bulk material's, and lack a thin layer's confinement, though a monolayer's are those of the lone sheet. A crystal's have r²SCAN's shift from spin–orbit coupling, which nothing else has, and a glass's lie in the tails of its bands. No energy has vibrations or temperature.", "known_errors": "Against 10 measured levels of dangling bonds at Si and SiC under SiO₂, HSE06 was 0.58 eV off on average (28% of the gap). That failed our check, as it did no better between like cases than predicting no change. On Si its +1/0 levels were on average 0.31 eV too low (28%), and its 0/−1 levels 0.13 eV too high (12%). On SiC those of a C adatom over a second-layer C, which may not be the measured centre, were 2.01 eV too high (62%). Against 46 measured levels of main-group defects in bulk crystals, placed in the middle of such stacks' channels, HSE06 gave a value for 43, and was 0.13 eV off on average (7% of the gap). That missed our marks, but beat predicting no change between like cases. Against 24 measured levels of transition metals placed likewise, HSE06 was 0.18 eV off on average (13% of the gap). That passed our check. Against 9 measured levels in insulators, which are less surely assigned, HSE06 gave a value for 7, and was 0.54 eV off on average (8% of the insulator's calculated gap), mostly too low. That missed our marks, but beat predicting no change between like cases. Against 36 measured valence offsets at insulators, HSE06 was 0.73 eV off on average (36% of their size), mostly too low. That missed our marks, but beat predicting no change between like cases. HSE06's isotropic hyperfine couplings were a median of 22% from 9 measured ones. That missed our marks, but beat predicting no change between like cases. This stack's HSE06 barrier for holes from GaAs into amorphous HfO₂, as a mean over its interfaces, is 0.92 eV (38%) over the median of 3 laboratories' measurements, which span 0.8 eV. This stack's HSE06 barrier for electrons from the valence edge of GaAs into amorphous HfO₂, as a mean over its interfaces, is 1.04 eV (32%) under one laboratory's measurement. A 4×4 k-mesh moved r²SCAN's formation energies of seven defects by up to 0.03 eV (about 1%) in a stack on Si that is 12 Å wide, and a Si vacancy's by 0.18 eV (about 5%) in one of 11 Å. The search for forms had one round unless the method says two, and it can miss a lower one, above all in a glass. After one round, a harder search put some charge over 0.1 eV lower in r²SCAN in 18 of 70 random defects, by 0.55 eV on average (19% of those formation energies) and up to 1.3. After two, a third round did so in 8 of 50 others, by 0.47 eV on average (23% of those formation energies) and up to 1.0. A state with fewer than two unpaired electrons had our DFT code's light search for lower electronic states, and its standard one lowered none of 180 such states. In 139 defects, VASP's r²SCAN levels on the same structures differed by 0.02 eV on average (0.8% of the first layer's HSE06 gap).", "notes": ["A cell of twice the area moves HSE06's energy of charge +2 by +0.26 eV, so the values aren't converged to better than that.", "No vacancy was annealed. An ionic glass can close up around an ionised one, so charge +2 may reach lower forms, which would raise its levels. In two bulk cells of amorphous IGZO, anneals gained 0.5 to 0.9 eV, though much of that may have been the glass's own ageing.", "The defect may have further levels in its own layer's wider gap, since a charge whose orbital lies in the bands of GaAs can't be kept on it here.", "A level within about 1 eV of an edge of amorphous HfO₂ may be that of a carrier which the glass traps by itself, beside the defect."], "conventions": "Edges, levels and orbitals count from each functional's own valence edge of GaAs, where that layer comes nearest to the defect. A formation energy has the Fermi level there, and exchanges atoms with O₂ molecules. Atoms keep their numbers in the clean stack. The near atoms' places count from the defect's centre, with z across the layers. Each is at its periodic image nearest that, so a bond may cross the cell's edge. An IAO charge is an atom's charge in our DFT code's intrinsic atomic orbitals. A distortion includes any shift of whole layers against each other, which so small a cell can exaggerate.", "the_site_in_the_clean_stack_in_HSE06": {"atoms": [{"atom": "O196", "bonds_angstrom": ["Hf 2.034", "Hf 2.049", "Hf 2.062"], "bond_angles_degrees": [104.9, 106.3, 148.3], "iao_charge": -0.74}], "distances_between_its_neighbours_angstrom": [3.25, 3.27, 3.95]}, "band_edges_eV": {"HSE06": {"GaAs": {"valence": 0.0, "conduction": 1.25}, "amorphous HfO₂": {"valence": -3.41, "conduction": 2.15}}, "HISS": {"GaAs": {"valence": 0.0, "conduction": 1.62}, "amorphous HfO₂": {"valence": -3.86, "conduction": 2.49}}, "TASK": {"GaAs": {"valence": 0.0, "conduction": 1.56}, "amorphous HfO₂": {"valence": -3.06, "conduction": 2.25}}, "r²SCAN": {"GaAs": {"valence": 0.0, "conduction": 0.85}, "amorphous HfO₂": {"valence": -2.86, "conduction": 1.58}}, "G₀W₀ from HSE06, in the bulk crystal, on HSE06's scale, with no like correction to the defect's levels": {"known_error": "G₀W₀'s edges aren't shown to be better than the hybrids'. It has no vertex terms or vibrations, its gap of Si is 1.41 eV, or 26% over the 1.12 measured at room temperature, and a start from r²SCAN made seven crystals' gaps 6 to 15% narrower.", "GaAs": {"valence": -0.58, "conduction": 0.91}}}, "lowest held charges as the Fermi level rises through the gap of GaAs": {"HSE06": ["+2", "0"], "HISS": ["+2", "0"], "TASK": ["+2", "+1", "0"], "r²SCAN": ["+2", "0"]}, "charge_transition_levels": [{"charges": "+2/+1", "eV": {"HSE06": 1.13, "HISS": 1.32, "TASK": 1.09, "r²SCAN": 0.85}, "against GaAs": {"in the gap": ["HSE06", "HISS", "TASK", "r²SCAN"]}, "in_HSE06": {"both_charges_can_be_the_lowest": false, "mass_weighted_distortion_angstrom_root_u": 7.0, "note": "The two charges differ in their bonds, so the distortion and any relaxation energy include that rebonding, which may have a barrier.", "from the edges of GaAs, eV": {"over_valence": 1.13, "under_conduction": 0.12}, "from the edges of amorphous HfO₂, eV": {"over_valence": 4.54, "under_conduction": 1.02}, "eV in a cell of twice the area": 1.01}}, {"charges": "+2/0", "eV": {"HSE06": 1.09, "HISS": 1.25, "TASK": 1.15, "r²SCAN": 0.84}, "against GaAs": {"in the gap": ["HSE06", "HISS", "TASK", "r²SCAN"]}, "in_HSE06": {"both_charges_can_be_the_lowest": true, "mass_weighted_distortion_angstrom_root_u": 24.9, "note": "The two charges differ in their bonds, so the distortion and any relaxation energy include that rebonding, which may have a barrier.", "from the edges of GaAs, eV": {"over_valence": 1.09, "under_conduction": 0.16}, "from the edges of amorphous HfO₂, eV": {"over_valence": 4.5, "under_conduction": 1.05}, "eV in a cell of twice the area": 0.96}}, {"charges": "+1/0", "eV": {"HSE06": 1.06, "HISS": 1.18, "TASK": 1.21, "r²SCAN": 0.83}, "against GaAs": {"in the gap": ["HSE06", "HISS", "TASK", "r²SCAN"]}, "in_HSE06": {"both_charges_can_be_the_lowest": false, "mass_weighted_distortion_angstrom_root_u": 25.4, "note": "The two charges differ in their bonds, so the distortion and any relaxation energy include that rebonding, which may have a barrier.", "from the edges of GaAs, eV": {"over_valence": 1.06, "under_conduction": 0.19}, "from the edges of amorphous HfO₂, eV": {"over_valence": 4.46, "under_conduction": 1.09}, "at the fixed atoms of charge 0": {"vertical_level_eV": -0.41, "relaxation_energy_eV": 1.46}, "eV in a cell of twice the area": 0.92}}], "U = E(q+1) + E(q−1) − 2E(q), in eV, by q": {"+1": {"HSE06": -0.07, "HISS": -0.14, "TASK": 0.12, "r²SCAN": -0.02}}, "charge_states": [{"charge": "+2", "formation_energy_eV": {"HSE06": 4.29, "HISS": 4.37, "r²SCAN": 5.08}, "in_HSE06": {"net_spin_moment_mu_B": 0, "atoms": [{"atom": "Hf195", "bonds_angstrom": {"O158": 1.975, "O114": 2.006, "O148": 2.02, "O124": 2.172, "O166": 2.179, "O150": 2.208}, "iao_charge": 1.47, "iao_charge_in_the_clean_stack": 1.45}, {"atom": "Hf202", "bonds_angstrom": {"O136": 2.079, "O151": 2.096, "O122": 2.113, "O166": 2.116, "O112": 2.124, "O150": 2.203, "H103": 2.338}, "iao_charge": 1.53, "iao_charge_in_the_clean_stack": 1.54}, {"atom": "Hf147", "bonds_angstrom": {"O212": 2.009, "O158": 2.034, "O146": 2.079, "O142": 2.087, "O126": 2.136, "O203": 2.229}, "iao_charge": 1.57, "iao_charge_in_the_clean_stack": 1.56}, {"atom": "O122", "bonds_angstrom": {"Hf172": 2.066, "Hf202": 2.113, "Hf208": 2.122}, "bond_angles_degrees": [99.0, 121.1, 132.6], "iao_charge": -0.79, "iao_charge_in_the_clean_stack": -0.76}, {"atom": "Hf128", "bonds_angstrom": {"O134": 2.027, "O121": 2.039, "O210": 2.043, "O129": 2.052, "O171": 2.186, "O156": 2.25}, "iao_charge": 1.55, "iao_charge_in_the_clean_stack": 1.56}, {"atom": "Hf130", "bonds_angstrom": {"O164": 1.913, "O188": 1.994, "O163": 2.044, "O189": 2.093, "O133": 2.126}, "iao_charge": 1.55, "iao_charge_in_the_clean_stack": 1.53}, {"atom": "O178", "bonds_angstrom": {"Hf191": 2.032, "Hf216": 2.091, "Hf168": 2.185}, "bond_angles_degrees": [107.1, 112.1, 129.8], "iao_charge": -0.78, "iao_charge_in_the_clean_stack": -0.81}, {"atom": "Hf131", "bonds_angstrom": {"O173": 2.04, "O134": 2.041, "O98": 2.108, "O119": 2.113, "O171": 2.139}, "iao_charge": 1.6, "iao_charge_in_the_clean_stack": 1.62}], "distances_across_the_defect_angstrom": {"Hf195–Hf202": 3.35, "Hf195–Hf147": 3.54, "Hf202–Hf147": 4.99}, "new_bonds_angstrom": {"H103–Hf202": 2.34, "O122–Hf202": 2.11, "O143–Hf179": 2.78, "O166–Hf195": 2.18}, "broken_bonds_angstrom": {"O122–Hf128": 3.0, "Hf130–O178": 3.15, "Hf131–O201": 3.0, "O158–Hf170": 3.38, "O171–Hf182": 3.0}, "largest_move_of_a_host_atom_angstrom": {"within 5 Å": 1.12, "beyond": 0.62}, "included_correction_for_periodic_images_eV": 0.07, "near_atoms_angstrom": {"O166": [-0.29, 1.67, -0.73], "Hf195": [-1.95, 0.39, -0.12], "O158": [-1.2, -0.16, 1.62], "O212": [1.69, -1.29, 0.31], "Hf147": [0.77, -0.55, 1.94], "O136": [1.18, -0.55, -2.08], "O114": [-2.16, -1.44, -0.91], "Hf202": [0.05, 1.07, -2.73], "O203": [-0.08, -2.55, 1.44], "O126": [0.47, 1.46, 2.59], "O217": [2.72, 1.31, 0.81], "O150": [-2.1, 0.93, -2.26], "O124": [-2.15, 2.17, 1.11], "Hf174": [3.06, -0.79, -1.14], "Hf181": [1.45, -3.35, 0.16], "Hf216": [-1.04, 3.56, -0.18], "O151": [-0.67, -0.62, -3.74], "O142": [2.65, -0.78, 2.81], "O148": [-3.92, 0.37, 0.31], "O146": [0.4, -1.47, 3.76], "O122": [1.05, 2.91, -3.03], "O112": [1.66, 0.74, -4.07], "O178": [-3.01, 3.24, -0.8], "O210": [2.76, 3.87, 0.3], "O121": [0.13, 4.64, -1.37], "O173": [1.66, -3.25, -3.25], "Hf168": [-4.25, 2.43, 0.81], "Hf191": [-3.71, 2.47, -2.54], "Hf208": [2.94, 2.17, -3.62], "H103": [-0.75, 1.71, -4.83], "O133": [-2.92, -4.47, -0.76], "O163": [-1.9, 5.21, 0.66], "Hf128": [2.13, 5.06, -1.24], "O156": [3.7, 3.76, -2.2], "O129": [1.67, -5.5, 0.12], "Hf172": [0.0, 4.62, -3.52], "O189": [-4.25, 4.33, 1.58], "Hf131": [3.16, -4.64, -3.37], "O164": [-4.43, -4.87, 1.84], "O134": [3.61, -5.65, -1.66], "O171": [1.58, -6.06, -3.16], "Hf130": [-3.76, -6.0, 0.45], "O119": [5.12, -4.21, -2.71], "O188": [-5.28, -5.95, -0.84], "O98": [4.28, 5.89, -4.35]}}, "change of HSE06's formation energy in a cell of twice the area, eV": 0.26}, {"charge": "+1", "formation_energy_eV": {"HSE06": 5.42, "HISS": 5.7, "r²SCAN": 5.93}, "in_HSE06": {"net_spin_moment_mu_B": 1, "atoms": [{"atom": "Hf195", "bonds_angstrom": {"O158": 2.018, "O148": 2.037, "O114": 2.049, "O124": 2.18, "O150": 2.188, "O166": 2.205}, "iao_charge": 1.33, "iao_charge_in_the_clean_stack": 1.45}, {"atom": "Hf202", "bonds_angstrom": {"O136": 2.074, "O166": 2.108, "O122": 2.117, "O151": 2.128, "O112": 2.136, "O150": 2.155, "H103": 2.341}, "iao_charge": 1.52, "iao_charge_in_the_clean_stack": 1.54}, {"atom": "Hf147", "bonds_angstrom": {"O212": 2.014, "O158": 2.047, "O146": 2.082, "O142": 2.102, "O126": 2.131, "O203": 2.206}, "iao_charge": 1.58, "iao_charge_in_the_clean_stack": 1.56}, {"atom": "Hf191", "bonds_angstrom": {"O139": 2.072, "O159": 2.073, "O111": 2.14, "O150": 2.202, "O137": 2.22, "O178": 2.248}, "iao_charge": 1.45, "iao_charge_in_the_clean_stack": 1.59}, {"atom": "O122", "bonds_angstrom": {"Hf172": 2.06, "Hf208": 2.115, "Hf202": 2.117}, "bond_angles_degrees": [99.3, 119.8, 133.2], "iao_charge": -0.79, "iao_charge_in_the_clean_stack": -0.76}, {"atom": "Hf128", "bonds_angstrom": {"O134": 2.018, "O121": 2.028, "O210": 2.032, "O129": 2.045, "O171": 2.208, "O156": 2.293}, "iao_charge": 1.55, "iao_charge_in_the_clean_stack": 1.56}, {"atom": "Hf131", "bonds_angstrom": {"O134": 2.026, "O173": 2.047, "O119": 2.076, "O98": 2.119, "O171": 2.153}, "iao_charge": 1.59, "iao_charge_in_the_clean_stack": 1.62}, {"atom": "O201", "bonds_angstrom": {"Hf181": 2.022, "Hf190": 2.044, "Hf174": 2.24}, "bond_angles_degrees": [100.4, 117.4, 131.2], "iao_charge": -0.76, "iao_charge_in_the_clean_stack": -0.77}], "distances_across_the_defect_angstrom": {"Hf195–Hf202": 3.35, "Hf195–Hf147": 3.61, "Hf202–Hf147": 4.95}, "new_bonds_angstrom": {"H103–Hf202": 2.34, "O122–Hf202": 2.12, "O143–Hf179": 2.75, "O166–Hf195": 2.21}, "broken_bonds_angstrom": {"O122–Hf128": 3.0, "Hf131–O201": 3.04, "O158–Hf170": 3.44, "O171–Hf182": 2.98}, "largest_move_of_a_host_atom_angstrom": {"within 5 Å": 1.09, "beyond": 0.61}, "hirshfeld_spins": {"Hf191": 0.28, "Hf195": 0.23, "Hf168": 0.16, "O178": 0.05}, "hyperfine_couplings_MHz": [{"atom": "Hf191", "isotope": "Hf-177", "isotropic": 98.5, "principal_values": [85.8, 93.1, 116.5]}, {"atom": "Hf195", "isotope": "Hf-177", "isotropic": 44.1, "principal_values": [34.7, 38.6, 58.9]}, {"atom": "O178", "isotope": "O-17", "isotropic": -21.8, "principal_values": [-36.5, -14.5, -14.3]}, {"atom": "O148", "isotope": "O-17", "isotropic": -15.9, "principal_values": [-30.2, -8.8, -8.6]}], "included_correction_for_periodic_images_eV": -0.03, "near_atoms_angstrom": {"O166": [-0.35, 1.77, -0.77], "O158": [-1.25, -0.04, 1.59], "Hf195": [-2.04, 0.48, -0.19], "Hf147": [0.72, -0.51, 1.91], "O212": [1.68, -1.25, 0.31], "O136": [1.19, -0.52, -2.06], "O114": [-2.23, -1.42, -0.95], "O203": [-0.13, -2.48, 1.38], "Hf202": [0.06, 1.09, -2.72], "O126": [0.45, 1.49, 2.59], "O217": [2.71, 1.33, 0.8], "O150": [-2.05, 0.92, -2.33], "O124": [-2.18, 2.28, 1.02], "Hf174": [3.06, -0.78, -1.13], "Hf181": [1.43, -3.32, 0.15], "O151": [-0.65, -0.64, -3.73], "Hf216": [-1.13, 3.68, -0.21], "O142": [2.61, -0.76, 2.79], "O148": [-3.96, 0.32, 0.46], "O146": [0.34, -1.46, 3.73], "O122": [1.08, 2.93, -3.01], "O201": [3.17, -3.0, -0.82], "O112": [1.68, 0.75, -4.07], "O210": [2.76, 3.89, 0.28], "O173": [1.68, -3.25, -3.24], "O121": [0.14, 4.7, -1.37], "Hf191": [-3.65, 2.44, -2.42], "O178": [-3.18, 3.86, -0.74], "O137": [-1.91, 3.65, -3.07], "Hf208": [2.97, 2.17, -3.6], "H103": [-0.71, 1.7, -4.85], "O159": [-4.31, 0.67, -3.27], "Hf128": [2.12, 5.09, -1.22], "O129": [1.66, -5.47, 0.14], "O156": [3.73, 3.79, -2.2], "Hf172": [0.02, 4.62, -3.5], "O111": [-5.31, 2.52, -1.08], "Hf190": [4.75, -4.22, -0.36], "Hf131": [3.18, -4.63, -3.39], "O134": [3.59, -5.62, -1.67], "O139": [-4.57, 4.02, -3.39], "O171": [1.59, -6.06, -3.18], "O119": [5.11, -4.19, -2.75], "O98": [4.29, 5.87, -4.36]}}, "change of HSE06's formation energy in a cell of twice the area, eV": 0.14, "higher_forms_without_the_electronic_search": {"HSE06": [{"eV_higher": 0.11, "net_spin_moment_mu_B": 1, "new_bonds_angstrom": {"H103–Hf202": 2.42, "O122–Hf202": 2.13, "O166–Hf195": 2.2}, "broken_bonds_angstrom": {"O122–Hf128": 2.91, "Hf130–O178": 2.94, "O171–Hf182": 2.88}}], "r²SCAN": [{"eV_higher": 0.08, "net_spin_moment_mu_B": 1, "new_bonds_angstrom": {"H103–Hf202": 2.43, "O122–Hf202": 2.15, "O166–Hf195": 2.22}, "broken_bonds_angstrom": {"Hf130–O178": 2.87, "O171–Hf182": 2.84}}, {"eV_higher": 0.49, "net_spin_moment_mu_B": 1}]}}, {"charge": "0", "formation_energy_eV": {"HSE06": 6.48, "HISS": 6.88, "r²SCAN": 6.76}, "in_HSE06": {"net_spin_moment_mu_B": 0, "atoms": [{"atom": "Hf195", "bonds_angstrom": {"O148": 2.0, "O158": 2.021, "O114": 2.033, "O124": 2.138, "O150": 2.206}, "iao_charge": 1.25, "iao_charge_in_the_clean_stack": 1.45}, {"atom": "Hf202", "bonds_angstrom": {"O166": 1.947, "O136": 2.077, "O150": 2.113, "O151": 2.171, "O112": 2.245}, "iao_charge": 1.22, "iao_charge_in_the_clean_stack": 1.54}, {"atom": "Hf147", "bonds_angstrom": {"O212": 2.038, "O142": 2.121, "O146": 2.148, "O126": 2.175, "O203": 2.181, "O158": 2.324, "O217": 2.797}, "iao_charge": 1.35, "iao_charge_in_the_clean_stack": 1.56}], "distances_across_the_defect_angstrom": {"Hf195–Hf202": 3.19, "Hf195–Hf147": 3.2, "Hf202–Hf147": 3.84}, "largest_move_of_a_host_atom_angstrom": {"within 5 Å": 0.22, "beyond": 0.1}, "localised_orbitals": [{"eV": -0.16, "spin": "both", "filling": 1.0, "share_on_the_near_atoms": 0.87, "largest_shares": {"Hf202": 0.25, "Hf195": 0.2, "Hf147": 0.19, "O166": 0.04}}], "included_correction_for_periodic_images_eV": 0.0, "near_atoms_angstrom": {"Hf202": [0.14, 0.71, -1.81], "Hf147": [0.88, -0.56, 1.74], "Hf195": [-2.0, -0.06, 0.43], "O166": [0.42, 2.33, -0.77], "O212": [2.09, -1.48, 0.39], "O150": [-1.95, 0.9, -1.55], "O136": [1.45, -0.89, -2.03], "O158": [-1.36, -0.32, 2.33], "O203": [-0.06, -2.47, 1.27], "O126": [0.48, 1.44, 2.5], "O114": [-2.36, -1.61, -0.83], "O124": [-1.98, 1.98, 1.07], "O217": [2.82, 1.25, 0.84], "O151": [-0.72, -0.52, -3.38], "Hf174": [3.3, -0.88, -1.18], "Hf181": [1.52, -3.41, 0.08], "Hf216": [-0.97, 3.63, -0.13], "O142": [2.72, -0.76, 2.78], "O146": [0.55, -1.5, 3.64], "O112": [1.45, 0.98, -3.61], "O148": [-3.97, 0.25, 0.6]}}, "change of HSE06's formation energy in a cell of twice the area, eV": 0.0, "higher_forms_without_the_electronic_search": {"HSE06": [{"eV_higher": 0.06, "net_spin_moment_mu_B": 0, "new_bonds_angstrom": {"H103–Hf202": 2.36, "O122–Hf202": 2.1, "O123–Hf130": 2.25, "O166–Hf195": 2.17}, "broken_bonds_angstrom": {"O122–Hf128": 3.07, "O123–Hf149": 3.26, "Hf130–O178": 3.43, "Hf147–O217": 3.13, "O171–Hf182": 3.0}}], "r²SCAN": [{"eV_higher": 0.1, "net_spin_moment_mu_B": 0, "new_bonds_angstrom": {"H103–Hf202": 2.38, "O122–Hf202": 2.12, "O123–Hf130": 2.27, "O143–Hf179": 2.8, "O166–Hf195": 2.18}, "broken_bonds_angstrom": {"O122–Hf128": 2.99, "O123–Hf149": 3.26, "Hf130–O178": 3.36, "Hf147–O217": 3.1, "O171–Hf182": 2.99}}, {"eV_higher": 0.69, "net_spin_moment_mu_B": 0, "new_bonds_angstrom": {"H103–Hf202": 2.11, "O122–Hf202": 2.18, "O137–Hf202": 2.32, "O166–Hf195": 2.22}, "broken_bonds_angstrom": {"O136–Hf202": 3.22}}]}}], "to_add_to_HSE06's_formation_energies_eV": {"with O from amorphous HfO₂ that is in equilibrium with the element Hf": -5.2}, "agreement_of_the_functionals": {"formation_energies_of_one_sign": "3 of 3"}, "run_times": ["r²SCAN relaxation in our DFT code, 12 runs (216 to 217 atoms): 143 to 1,444 s each on 16 vCPUs (AMD EPYC, Intel Xeon).", "search of the defect's forms with the learned potential PET-MAD, 2 runs (216 atoms): 160 to 258 s each on 16 vCPUs (Intel Xeon).", "r²SCAN single point with a search for lower states in our DFT code, 5 runs (216 to 217 atoms): 220 to 979 s each on 32 vCPUs (AMD EPYC, Intel Xeon).", "r²SCAN rough single points on the proposed forms in our DFT code (216 atoms): 240 s on 16 vCPUs (AMD EPYC).", "r²SCAN relaxation in our DFT code, 4 runs (216 atoms): 278 to 562 s each on 32 vCPUs (AMD EPYC, Intel Xeon).", "relaxations with a learned potential, and not DFT, 6 runs (216 atoms): 6 to 16 s each on one shared H100.", "HSE06 relaxation in our DFT code, 6 runs (216 to 217 atoms): 416 to 5,488 s each on 32 vCPUs (AMD EPYC, AMD EPYC 9755, Intel Xeon).", "HSE06 single point with a search for lower states in our DFT code, 5 runs (216 to 217 atoms): 70 to 115 s each on one H100.", "HISS single point with a search for lower states in our DFT code, 3 runs (216 atoms): 85 to 107 s each on one H100.", "HISS single point with a search for lower states in our DFT code (217 atoms): 97 s on one H200.", "TASK single point with a search for lower states in our DFT code, 3 runs (216 atoms): 20 to 51 s each on one H100.", "TASK single point with a search for lower states in our DFT code (217 atoms): 24 s on one H200.", "r²SCAN relaxation in our DFT code (217 atoms): 19 s on one H100.", "HSE06 relaxation in our DFT code (434 atoms): 2,775 s on 60 vCPUs (AMD EPYC).", "HSE06 relaxation in our DFT code, 3 runs (433 atoms): 79 to 230 s each on one H100."]}